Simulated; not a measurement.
{"formula": "YIn2AlS6", "space_group": "C2/c", "property": "effective masses", "method": {"name": "r²SCAN+rVV10 without spin–orbit coupling or phonons, as the bare bands' conductivity masses, averaged over each edge's carriers at 300 K", "program": "The DFT code and BoltzTraP2 26.3.1", "known_error": "In our tests against HSE06 with spin–orbit coupling, r²SCAN's mean masses were 8% off for the electrons of 12 semiconductors and 13% off for the holes of nine, which were mostly too light."}, "notes": ["A carrier's mass is the harmonic mean over directions.", "The distance to the next band is the least at one k-point, among the states within 0.1 eV of the edge.", "Coordinates of k are in the reciprocal axes of the conventional cell.", "The remaining notes are on the crystal's structure and ground state.", "The gap in r²SCAN+rVV10 is typically 20 to 30% too narrow, by our tests."], "values": {"electron_mass_mₑ": 0.8, "electron_masses_by_direction_mₑ": {"along b": 0.64, "at 18° from a": 0.68, "at 18° from the normal to the ab plane": 1.4}, "electron_density_of_states_mass_mₑ": 0.81, "effective_density_of_conduction_states_at_300_K_per_cm3": 1.8e+19, "conduction_bottom_at": "zone-boundary point k = (0, 1, 0)", "distance_to_the_next_conduction_band_eV": 0.34, "hole_mass_mₑ": 1.2, "hole_masses_by_direction_mₑ": {"along a": 0.7, "normal to the ab plane": 1.2, "along b": 4.0}, "hole_density_of_states_mass_mₑ": 1.5, "effective_density_of_valence_states_at_300_K_per_cm3": 4.5e+19, "valence_top_at": "Γ", "distance_to_the_next_valence_band_eV": 0.17}, "structure": {"cell": {"a": 11.855, "b": 13.135, "c": 6.74, "beta": 111.67}, "sites": [["Y", "4e", 0, 0.0985, 0.25], ["In", "8f", 0.1224, 0.4131, 0.1566], ["Al", "4e", 0, 0.8272, 0.25], ["S", "8f", 0.1215, 0.2287, 0.0741], ["S", "8f", 0.1192, 0.411, 0.526], ["S", "8f", 0.1295, 0.0659, 0.6726]], "relaxed_in": "r²SCAN+rVV10", "starting_structure": "a calculated one from the Alexandria database"}, "ground_state": {"method": "r²SCAN+rVV10", "program": "dft", "energy_above_hull_meV_per_atom": 91, "magnetic_order": "none"}, "run_times": {"this_property": ["r²SCAN+rVV10 single point with band energies, 5 runs (20 atoms, 24 k-points): from 9 s (bands at 39 k-points) to 34 s (bands at 320 k-points) on 16 vCPUs (AMD EPYC), summing to 2.0 min.", "BoltzTraP2, band interpolation and Boltzmann transport (20 atoms, 6 bands, 531 irreducible k-points): 4 s on 4 vCPUs (AMD EPYC).", "Together these used 32 vCPU-minutes."]}}